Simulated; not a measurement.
{"what": "the Al 2p, N 1s and O 1s XPS lines at a defect", "defect": "Al in place of Ti", "place": "1.0 Å from the electrode's outer plane at interface 1", "stack": "monoclinic ZrO₂(010) between TiN(001) electrodes with 5.5 more O per nm²", "series": ["XPS lines: The electrode's outermost Ti site at interface 1, in a stack of monoclinic ZrO₂(010) between TiN(001) electrodes with 5.5 more O per nm², by what takes it"], "model": "The clean cell has 300 atoms and an area of 108 Å², with sides of 10.7 and 10.8 Å. It repeats the electrode and the oxide with no vacuum, so it's a shorted capacitor with two interfaces, whose outer planes of metal are 22.0 Å apart. The electrode is 5 atomic planes of rock-salt TiN(001). It's strained by +3.3% and −2.3% in the plane, to fit the oxide, which has r²SCAN's lattice. The oxide has 6 O atoms beyond its formula for each interface. From interface 1 to 2, its planes of 8 cations have 14, 16, 16, 16, 16, 16, 16 and 14 O atoms before, between and after them. The learned potential PET-MAD annealed its faces from 2200 K, with springs that kept the electrode whole and the layers from mixing. r²SCAN took the lowest of 3 such stacks, tried 14 local disturbances on it (none of the last round lowered it by over 0.06 eV), and relaxed its atoms and period. It is one model, and a real interface has many structures.", "method": "XPS binding energies by ΔSCF in VASP 6.6.1, with plane waves to 420 eV and PAW potentials, in the meta-GGA r²SCAN, the meta-GGA LAK and the GGA PBEsol, each self-consistent. A binding energy is the total energy with one core electron taken from one atom, less the ground state's, with the atoms held. The valence electrons relax about the hole. The hole is spherical and has no spin, and the other core electrons are frozen, so there are no multiplets, spin–orbit splittings, satellites or widths. The structures were relaxed beforehand in our DFT code's r²SCAN. The runs have the one k-point (¼, ¼, 0), 0.2 eV of Gaussian smearing and no spin. The electron goes to the Fermi level, so the cell stays neutral. The hole's periodic images are removed by this study's own model of a Gaussian charge between grounded plates, with the oxide's calculated optical permittivity. The metal's electrons screen the hole, partly on its own atom, whose gain is counted in the bands within about 1 eV of the Fermi level. Holes are made only in the metal and within about 5.5 Å of it, since in so small a cell a further one and its images can pull the oxide's conduction band down to the Fermi level. The defect has the lowest form that a search found near its site, from starts that were built by rule or proposed by learned potentials. It's named as it was built, and its bonds show what it became. Only a few of the added and near atoms have a hole. Most near ones were picked for a bond to an added atom or for the largest change of their potential in our DFT code, so they aren't typical. The Fermi level sets its charge. Its own images are removed by that model too, with the static permittivity and a charge that is fitted to the far atoms' levels. The PAW files are Al_GW, N, O, Ti_sv and Zr_sv. Where mixing didn't settle, a run went on by direct minimisation, and any error from FEXCP is that first try's.", "known_errors": "Against measurements, this study's HSE06 values (r²SCAN's at metals) were off on average by 0.32 eV (28.4%) in 55 shifts of atoms at interfaces or defects (with the right sign in 50 of the 51 of 0.3 eV or more), 0.33 eV (12.1%) in 16 shifts between layers (with the right sign in 16 of the 16 of 0.3 eV or more) and 0.42 eV (42% of a typical shift of 1 eV) in 38 lines counted from another element's or from a metal's Fermi level. Our marks are 25% with nine right signs in ten for each of the first two groups, and 0.5 eV for the third. By those, the first misses. Without GeO₂'s values, whose miss led us to change Ge's PAW file, the first group was 0.29 eV (26.6%) off, and the first misses. 49 more measured values have no calculated one. A measured peak's assignment to a bonding is itself often inferred, and some were measured on another shell, as Ga's and Ge's 3d. Of the shifts in the first two groups, O's 12 were 0.50 eV (32.1%) off. As a test of the frozen core, HSE06's shifts between gas molecules were set against all-electron ΔSCF in PySCF: Al 2p was, on average over 2 shifts, 0.15 eV (12%) off; N 1s was, on average over 5 shifts, 0.07 eV (2%) off; O 1s was, on average over 15 shifts, 0.02 eV (1%) off. The oxide's binding energies include this model's interface dipole, and are probably too high: against 18 measurements, such stacks' barriers for electrons in our DFT code's HSE06 were 0.8 eV off on average (25%) with oxidised interfaces and 1.3 eV (42%) with stoichiometric ones, mostly too low. In r²SCAN, in two stacks on Ru, a 4 × 4 mesh of k-points lowered the metal's line by 0.12 to 0.13 eV, which can be most of a metal atom's shift, and six of the oxide's by up to 0.06 eV (6% of a shift of 1 eV). In four stacks, twice the area moved eight of the oxide's lines by −0.07 to +0.12 eV. It raised most those whose hole draws part of an electron into the oxide, as happens where the barrier is low. ", "notes": ["With the defect, Al301 lies 1.4 Å from the site of Ti112, on which it was put."], "conventions": "A shift is positive where the binding energy is higher, and counts from a layer's mean line in the clean stack: N 1s from that of the electrode and O 1s from that of the monoclinic ZrO₂(010). A mean line is that of the layer's regular inner atoms, with their mean initial state and the mean screening of up to three of them. In the oxide they are those 3 to 5.5 Å from the metal, which screens them more than it would a thick film, and so unevenly that this zero is uncertain by a few tenths of an eV. A shift's initial-state part is that of the core's Kohn–Sham level in the ground state, and its final-state part is the rest, which comes from how the hole is screened. Each binding energy is calculated as a difference from the same line in a gas, and put on an absolute scale by the measured Al 2p at 79.33 eV in Al(C₅H₇O₂)₃ (as given in Schaaf, Lawrence Berkeley Laboratory preprint LBL-4176, 1975, on an old scale that is probably about 0.2 eV low), N 1s at 405.56 eV in NH₃ (as given in Huang, J. Chem. Theory Comput., 20, 7990, 2024) and O 1s at 539.9 eV in H₂O (as given in Huang, J. Chem. Theory Comput., 20, 7990, 2024). A shift uses no measured value. Bader charges are our DFT code's, in r²SCAN, without the hole. Atoms keep their numbers in the clean stack. A depth counts from the plane that divides two layers, which an interface's own atoms can lie on either side of. Added atoms follow the last. A change is an atom's binding energy with the defect, less its own in the clean stack. Places in Å count from the defect's centre, with z across the layers.", "mean_lines_of_the_clean_stack": [{"line": "N 1s", "layer": "electrode", "inner_atoms": 12, "of_which_a_hole_counts_in_the_mean": 1, "shift_eV": "the zero", "N 1s binding energy from the Fermi level, eV": {"r²SCAN": 397.18, "LAK": 397.12, "PBEsol": 397.4}, "standard_deviation_of_their_initial_state_shifts_in_PBEsol_eV": 0.03}, {"line": "O 1s", "layer": "monoclinic ZrO₂(010)", "inner_atoms": 32, "of_which_a_hole_counts_in_the_mean": 3, "shift_eV": "the zero", "O 1s binding energy from the Fermi level, eV": {"r²SCAN": 530.52, "LAK": 530.48, "PBEsol": 530.59}, "standard_deviation_of_their_initial_state_shifts_in_PBEsol_eV": 0.24, "part of the line that is screening by the other layers, in the continuum model, eV": -0.26}], "the_same_atoms_in_the_clean_stack": [{"atom": "N101", "place": "in the electrode's outer plane at interface 1", "bonds_angstrom": {"Ti86": 1.999, "Ti112": 2.055, "Ti113": 2.122, "Ti104": 2.223, "Ti105": 2.228}, "bader_charge": -1.62, "N 1s shift, eV": {"r²SCAN": -0.89, "LAK": -0.92, "PBEsol": -0.84}, "parts_of_PBEsol's_shift_eV": {"initial_state": -0.77, "final_state": -0.07}, "N 1s binding energy from the Fermi level, eV": {"r²SCAN": 396.29, "LAK": 396.19, "PBEsol": 396.55}}, {"atom": "O290", "place": "1.9 Å into the monoclinic ZrO₂(010) from the electrode's outer plane at interface 1", "bonds_angstrom": {"Ti112": 1.822, "Zr129": 2.0}, "bond_angles_degrees": [122], "bader_charge": -1.2, "O 1s shift, eV": {"r²SCAN": -0.72, "LAK": -0.67, "PBEsol": -0.72}, "parts_of_PBEsol's_shift_eV": {"initial_state": -0.13, "final_state": -0.59}, "O 1s binding energy from the Fermi level, eV": {"r²SCAN": 529.8, "LAK": 529.81, "PBEsol": 529.88}, "its_gain_of_electrons_with_the_hole_in_r²SCAN": 0.0}], "with_the_defect": [{"place": "1.0 Å outside the electrode's outer plane at interface 1", "new_bonds_angstrom": {"N100–Al301": 1.91, "N101–Al301": 1.9, "O121–Al301": 1.84, "Zr135–O290": 2.74, "O290–Al301": 1.71}, "atoms_with_a_hole": [{"atom": "Al301", "which": "added", "place": "1.0 Å outside the electrode's outer plane at interface 1", "bonds_angstrom": {"O290": 1.71, "O121": 1.841, "N101": 1.897, "N100": 1.907}, "bader_charge": 2.53, "Al 2p binding energy from the Fermi level, eV": {"r²SCAN": 73.83, "LAK": 73.87, "PBEsol": 73.8}}, {"atom": "N101", "which": "bonded to the added Al", "place": "in the electrode's outer plane at interface 1", "bonds_angstrom": {"Al301": 1.897, "Ti86": 1.973, "Ti113": 2.155, "Ti105": 2.219, "Ti104": 2.369}, "bader_charge": -1.82, "N 1s shift, eV": {"r²SCAN": -1.03, "LAK": -1.02, "PBEsol": -1.02}, "parts_of_PBEsol's_shift_eV": {"initial_state": -1.14, "final_state": 0.12}, "N 1s binding energy from the Fermi level, eV": {"r²SCAN": 396.15, "LAK": 396.09, "PBEsol": 396.38}, "change_eV": {"r²SCAN": -0.14, "LAK": -0.1, "PBEsol": -0.17}, "parts_of_PBEsol's_change_eV": {"initial_state": -0.37, "final_state": 0.2}}, {"atom": "O290", "which": "bonded to the added Al", "place": "2.1 Å into the monoclinic ZrO₂(010) from the electrode's outer plane at interface 1", "bonds_angstrom": {"Al301": 1.71, "Zr129": 1.988, "Zr135": 2.744}, "bond_angles_degrees": [89, 131, 138], "bader_charge": -1.5, "O 1s shift, eV": {"r²SCAN": -0.18, "LAK": -0.07, "PBEsol": -0.26}, "parts_of_PBEsol's_shift_eV": {"initial_state": -0.44, "final_state": 0.18}, "O 1s binding energy from the Fermi level, eV": {"r²SCAN": 530.34, "LAK": 530.41, "PBEsol": 530.34}, "its_gain_of_electrons_with_the_hole_in_r²SCAN": 0.0, "change_eV": {"r²SCAN": 0.54, "LAK": 0.6, "PBEsol": 0.46}, "parts_of_PBEsol's_change_eV": {"initial_state": -0.31, "final_state": 0.77}}], "near_atoms_angstrom": {"Al301": [0.0, 0.0, 0.0], "O290": [0.5, -1.13, 1.18], "O121": [-0.69, 1.53, 0.75], "N101": [-1.43, -0.47, -1.16], "N100": [1.06, 1.15, -1.09], "Ti104": [-1.37, 1.89, -1.09], "O126": [-2.61, -0.04, 1.02], "Ti113": [-1.6, -2.62, -1.01], "Zr134": [-1.66, 1.11, 2.54], "Ti111": [3.08, 0.44, -0.96], "O125": [3.23, 0.12, 0.93], "Zr129": [2.28, -1.46, 2.01], "O293": [-1.79, -2.72, 0.92], "Ti103": [1.46, 3.01, -0.49], "N108": [0.34, -3.19, -1.12], "N107": [2.85, -1.48, -1.16], "N80": [0.65, -0.95, -3.23]}, "PBEsol's initial-state changes of the near atoms' lines, with no hole, eV": {"O290 1s": -0.31, "O121 1s": 0.05, "N101 1s": -0.37, "N100 1s": -0.38, "Ti104 2p": -0.69, "O126 1s": -0.07, "Ti113 2p": 0.13, "Zr134 3d": 0.1, "Ti111 2p": -0.11, "O125 1s": 0.07, "Zr129 3d": -0.08, "O293 1s": 0.0, "Ti103 2p": -0.14, "N108 1s": -0.39, "N107 1s": -0.34, "N80 1s": -0.26}}], "agreement_of_the_functionals_on_the_changes": {"margin": 0.1, "all methods": {"on_each_atom's_sign": {"agree": 1, "disagree": 0, "too_close_to_tell": 1}, "on_each_pair's_order": {"agree": 1, "disagree": 0}}, "LAK against r²SCAN": {"on_each_atom's_sign": {"agree": 1, "disagree": 0, "too_close_to_tell": 1}, "on_each_pair's_order": {"agree": 1, "disagree": 0}, "mean_difference": 0.05, "mean_absolute_difference_as_percent_of_the_mean_size": 14.7, "mean_absolute_difference_in_changes_between_atoms_as_percent_of_their_mean_size": 2.9}, "PBEsol against r²SCAN": {"on_each_atom's_sign": {"agree": 2, "disagree": 0}, "on_each_pair's_order": {"agree": 1, "disagree": 0}, "mean_difference": -0.055, "mean_absolute_difference_as_percent_of_the_mean_size": 16.2, "mean_absolute_difference_in_changes_between_atoms_as_percent_of_their_mean_size": 7.4}}, "median minutes for one hole on 32 CPUs, with each functional starting from the last one's orbitals": {"PBEsol": 13.1, "r²SCAN": 9.3, "LAK": 8.0}, "run_times": ["single points of the ground state in VASP, in PBEsol, then r²SCAN, then LAK, 2 runs (300 atoms): 2,040 to 2,150 s each on 32 vCPUs (AMD EPYC, Intel Xeon).", "single points with a core hole in VASP, in PBEsol, then r²SCAN, then LAK, 9 runs (300 atoms): 1,146 to 2,770 s each on 32 vCPUs (AMD EPYC)."]}